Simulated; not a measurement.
{"material": "amorphous Si₆₅La₃₀B₅ oxide", "nominal_atomic_percent": {"B": 1.77, "La": 10.62, "O": 64.6, "Si": 23.01}, "how_its_cells_were_made": "The learned potential PET-MAD-S 1.6 cooled 6 melts of about 98 atoms (starting temperature 4000 to 4400 K) at 110 to 120 K/ps, with its pressure corrected to DFT's, to 45% of their starting temperature, and then to 300 K in a few ps. VASP, in r²SCAN+rVV10 without spin, then relaxed each glass's atoms and volume at 0 K. Springs kept the hot anions from pairing. So fast a quench leaves more disorder than a real glass has, and the composition may really crystallise or unmix.", "cells": 6, "density": {"method": "The volume that VASP's r²SCAN+rVV10 gave after the learned potential's quench.", "known_error": "It was 4% from the measured density (root mean square) in 45 oxide glasses and dense films.", "g_per_cm3": 3.73}, "thermal_conductivity": {"method": "Calculated by the harmonic theory of Allen and Feldman, in r²SCAN+rVV10 without spin, by our plane-wave PAW DFT code. That relaxed each cell's atoms again at its volume, to 0.003 eV/Å, and found its force constants by perturbation theory, at 500 eV and Γ. They were interpolated to 4×4×4 wavevectors, with the long-ranged forces of the Born charges. A mode's diffusivity sums its couplings to the others by the heat flux, and we gave that sum's delta function a Gaussian's standard deviation of 1.3 to 1.4 meV, which is four spacings of the lower half of the modes. The modes have Bose–Einstein statistics, and the structure is frozen at every temperature. Anharmonicity, the long free paths of sound waves, any electrons' heat and a film's interfaces are left out.", "known_error": "It usually reads low, and it failed its check on films. For about 55 bulk oxide glasses at room temperature, it gave a median 0.8 of the measured value, and 0.65 to 1.1 for eight in ten. About a quarter of those were measured as diffusivities, which we multiplied by our own heat capacities. For 19 oxide and nitride films the median was 0.8 too, but that range was 0.5 to 1.6, and it predicted the changes between one laboratory's films no better than assuming none. In–Zn and In–Ga–Zn oxides read 0.45 to 0.75, and no oxide of Hf or Zr could be checked. Other temperatures are nearly unchecked, and the cold values can be much lower still, as Si₃N₄'s was at 100 K.", "numerical_tests": "In tests on three to fourteen oxide cells each, other k-points, a higher cutoff or HSE06 moved the value at 300 K by under 2%. Twice the atoms moved Al₂O₃'s by 2%, and SiO₂'s by −1 ± 8%. VASP's force constants, with our own sum, agreed within 3% in two cells.", "at_300_k_w_per_m_k": 0.624, "its_standard_error_over_the_cells": 0.01, "by_cell_at_300_k_w_per_m_k": {"1": 0.578, "2": 0.629, "3": 0.651, "4": 0.638, "5": 0.586, "6": 0.659}, "thermal_diffusivity_at_300_k_mm2_per_s": 0.327, "by_temperature_w_per_m_k": {"100 K": 0.334, "150 K": 0.445, "200 K": 0.523, "250 K": 0.58, "300 K": 0.624, "400 K": 0.684, "500 K": 0.723, "600 K": 0.748}}, "minimum_thermal_conductivity": {"method": "Cahill and Pohl's formula, for comparison, with the speeds of sound from Voigt's averages of VASP's r²SCAN+rVV10 elastic constants. For those a learned potential proposed how the ions follow a strain.", "known_error": "For about 75 oxides and nitrides, the value at 300 K was a median 1.0 times the measured one, and 0.7 to 1.6 for eight in ten. Such cells' Young's moduli average about a fifth under the measured ones, so the speeds are probably a tenth low.", "longitudinal_and_transverse_speeds_km_per_s": [4.76, 2.58], "at_300_k_w_per_m_k": 0.86, "at_high_temperature_w_per_m_k": 0.95}, "thermodynamics": {"method": "Our harmonic sums over the same r²SCAN+rVV10 modes of our DFT code, at constant volume.", "known_error": "They weren't checked against measurements. They leave out anharmonicity, expansion, the glass transition and the configurational entropy.", "heat_capacity_j_per_g_k": {"100 K": 0.213, "150 K": 0.312, "200 K": 0.393, "250 K": 0.458, "300 K": 0.512, "400 K": 0.591, "500 K": 0.644, "600 K": 0.679}, "vibrational_entropy_at_300_k_j_per_k_and_mole_of_atoms": 17.3, "zero_point_energy_mev_per_atom": 90.9}, "vibrations": {"method": "Our sums over the same harmonic r²SCAN+rVV10 modes and Allen–Feldman diffusivities of our DFT code, with the cells pooled. A participation ratio is 1 where all atoms share a mode's energy equally.", "known_error": "They weren't checked against measurements. In four cells of various glasses, VASP's wavenumbers agreed within about 5 cm⁻¹ (root mean square). So small a cell describes the lowest band poorly, and overstates a localised mode's participation ratio.", "columns": ["per cent of the modes", "their mean diffusivity in mm²/s", "per cent of the conductivity at 300 K", "their mean participation ratio at Γ", "per cent of the infrared intensity at Γ, by the Born charges of every cell"], "by_wavenumber_per_cm": {"0 to 100": [9.2, 0.577, 24.7, 0.21, 0.9], "100 to 200": [15.5, 0.387, 27.0, 0.37, 4.2], "200 to 300": [12.7, 0.295, 15.7, 0.41, 5.0], "300 to 400": [11.9, 0.283, 12.6, 0.39, 5.6], "400 to 500": [11.6, 0.281, 10.6, 0.42, 10.0], "500 to 600": [6.8, 0.195, 3.7, 0.31, 4.7], "600 to 700": [4.2, 0.117, 1.1, 0.24, 2.6], "700 to 800": [5.1, 0.14, 1.3, 0.22, 4.6], "800 to 900": [3.7, 0.064, 0.3, 0.1, 9.6], "900 to 1000": [7.9, 0.152, 1.2, 0.17, 22.2], "1000 to 1100": [7.7, 0.222, 1.3, 0.19, 21.4], "1100 to 1200": [3.1, 0.225, 0.4, 0.11, 6.1], "1200 to 1300": [0.3, 0.069, 0.0, 0.03, 0.8], "1300 to 1400": [0.2, 0.042, 0.0, 0.02, 1.0], "1400 to 1500": [0.2, 0.054, 0.0, 0.02, 1.4]}}, "dielectric_response": {"method": "Perturbation theory in r²SCAN+rVV10 by our DFT code, on a shifted 2×2×2 mesh, with the ions' part from the harmonic modes at Γ. One soft mode can dominate that part in a cell, so these are medians over every cell.", "known_error": "These weren't themselves checked against measurements. In 356 oxide cells both constants were a median 2% above those of a method in VASP, whose static constant erred by about 25% against measured oxides. That one was 1.6 to 1.8 times too high for five of nine films with much La or Zr, and only 0.4 to 0.6 of the four highest measured constants, those of Nb₂O₅, SrTa₂O₆, LaLuO₃ and a bismuth borate.", "electronic_dielectric_constant": 2.84, "static_dielectric_constant": 9.52, "mean_born_charges_e": {"B": 2.36, "La": 3.94, "O": -1.87, "Si": 3.26}}, "run_times": ["r²SCAN+rVV10 relaxation, perturbation theory with a field and Allen–Feldman sums in our DFT code, 6 runs (96 to 99 atoms): 377 to 528 s each on 16 vCPUs (AMD EPYC)."]}